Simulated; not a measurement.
{"property": "binding energies and charge levels of a defect pair", "host": "monoclinic HfO₂", "formula": "HfO2", "space_group": "P2_1/c", "defect": "S on a site of O next to an interstitial F", "symbol": "S_O–F_i", "method": "The defects' values and the gaps are calculated by DFT, and not measured. The main ones are the hybrid HSE06's, with PBE0's and r²SCAN's beside them where those were obtained. The program is the DFT code, a plane-wave PAW code, at 420 eV, with one mean-value k-point in each supercell. In every functional the cell is held at r²SCAN's lattice, and the host's sites and the distances between them are r²SCAN's. At each charge r²SCAN relaxed many starts in the small cell (sites, bonds made or broken, spins and random moves), and the best of those in the main cell. HSE06 then relaxed the best few at the charges that might be stable, with further starts where a carrier might settle on one atom. PBE0, whose gap is wider, relaxed HSE06's lowest states again. Charged cells have Kumagai and Oba's correction (Phys. Rev. B 89, 195205), by our own code, with the static permittivity. Band edges are the perfect crystal's in the same functional, a hybrid's from a coarse mesh plus r²SCAN's change to a fine one, and they aren't shifted to the measured gap. As a check of the size, r²SCAN's lowest structures were relaxed again in the large cell. There is no spin–orbit coupling, dispersion term or vibrational energy. Each run's spin is collinear and fixed. Open shells with no net spin were tried only on dangling bonds in a covalent crystal, or where some moments had turned over by themselves. Holes on separate anions were mostly tried only with parallel spins, so their net spin is undecided.", "known_error": "Against 60 measured levels of pairs, most of them in Si and none a deep one in an oxide, this method's HSE06 missed by 0.09 eV on average and by at most 0.42, so close levels or spins may be in the wrong order, and 14 of the 60 came out metastable or at or beyond a band's edge. Against 18 measured binding energies HSE06 missed by 0.21 eV on average and by at most 0.74, nearly always binding too strongly. Other functionals' values weren't checked against measurements. Levels in wide-gap oxides and nitrides are probably less sure, since they move with the share of exact exchange. The large cell moved about 95% of r²SCAN's levels and bindings by 0.09 eV or less, though it tends to move a layered host's further. Searching 61 defects again, with three times the random moves, found a lower state in HSE06 for 5 of them, by 0.2 to 0.5 eV, and at 7 of 183 stable charges.", "definitions": "The two parts are nearest neighbours of their kinds of site, and an interstitial lies beside its partner or on an atom beside it. A binding energy is the separate parts' energy less the pair's, so it's positive where they attract. At a fixed charge the parts share it in the cheapest way that their counted states allow, which may leave a hole (h⁺) or an electron (e⁻) to the crystal. At a given Fermi level each has its own stable charge, and electrons come and go at that level. A neutral defect is the lowest of its neutral state and its charged ones with their carriers given to the crystal, at the band's edge or self-trapped. Each charge has the lowest sites, shape and spin that were found for it, so a level may join states on unlike sites. Levels are thermodynamic. Stable charges, structures and unlabelled values are HSE06's. A level at or just beyond an edge is of a localised state, and may lie inside the real gap, above all where HSE06's is too narrow. Another functional's values are for the same charges, from its own valence band, and may lie outside its own gap. They're left out where no such state was obtained in it, or its lowest isn't counted. A state isn't counted if a carrier has over 30% of its weight spread on the far half of the atoms, so shallow, hydrogen-like levels are missing, and such a donor or acceptor shows as charged across the gap. Nor is one in which the host breaks down at an extreme charge, by joining its anions with more holes than the parts bring or by further atoms leaving their sites, though most that have a milder charge's shape do count, as do most pairs with v_O at +2. Such states weren't searched in full. A state's energy is its cell's less the perfect cell's, with its electrons exchanged at the valence band's top and no reservoir for its atoms. Its nearest atoms are in Å from its middle. An atom's moment is the spin in its share of the cell, which can be a neighbour's dangling bond's. A small v is a vacancy.", "notes_with_values_in_HSE06_unless_they_name_another_method": ["Some of these results are doubtful; see the notes after them."], "band_gap_eV": {"HSE06": 5.69, "PBE0": 6.45, "r2SCAN": 4.59}, "binding_energies": {"at_fixed_charge": [{"reaction": "S_O(+6) + F_i(0) → S_O–F_i(+6)", "doubt": "Undecided, since in HSE06 it would move by -1.4 eV with the rearranged states that aren't counted.", "binding_eV": {"HSE06": 1.97, "PBE0": 1.98, "r2SCAN": 1.88, "r2SCAN_in_the_large_cell": 1.88}}, {"reaction": "S_O(+6) + F_i(-1) → S_O–F_i(+5)", "doubt": "Undecided, since in HSE06 it would move by -1.4 eV with the rearranged states that aren't counted.", "binding_eV": {"HSE06": 2.89, "PBE0": 2.9, "r2SCAN": 2.86, "r2SCAN_in_the_large_cell": 2.85}}, {"reaction": "S_O(+4) + F_i(-1) → S_O–F_i(+3)", "doubt": "Undecided, since in HSE06 it would move by +1.4 eV with the rearranged states that aren't counted.", "binding_eV": {"HSE06": 2.31, "PBE0": 2.31, "r2SCAN": 2.25, "r2SCAN_in_the_large_cell": 2.27}}, {"reaction": "S_O(+2) + F_i(0) → S_O–F_i(+2)", "binding_eV": {"HSE06": 2.46, "PBE0": 2.45, "r2SCAN": 2.37, "r2SCAN_in_the_large_cell": 2.38}}, {"reaction": "S_O(+2) + F_i(-1) → S_O–F_i(+1)", "binding_eV": {"HSE06": 1.97, "PBE0": 1.96, "r2SCAN": 1.91, "r2SCAN_in_the_large_cell": 1.91}}, {"reaction": "S_O(0) + F_i(-1) → S_O–F_i(-1)", "binding_eV": {"HSE06": 0.54, "PBE0": 0.53, "r2SCAN": 0.47, "r2SCAN_in_the_large_cell": 0.49}}], "by_fermi_level_in_HSE06": [{"fermi_level": "the host's own trapped hole's", "reaction": "S_O(+8) + F_i(+1) + 3 e⁻ → S_O–F_i(+6)", "doubt": "Undecided, since in HSE06 it would move by +0.4 eV with the rearranged states that aren't counted.", "binding_eV": {"HSE06": 0.93}}, {"fermi_level": "mid-gap", "reaction": "S_O(0) + F_i(-1) → S_O–F_i(-1)", "binding_eV": {"HSE06": 0.54}}, {"fermi_level": "the conduction band's bottom", "reaction": "S_O(-1) + F_i(-1) → S_O–F_i(-1) + e⁻", "binding_eV": {"HSE06": 0.42}}], "between_neutral_defects_in_HSE06": {"binding_eV": {"HSE06": 1.48}, "with_their_carriers_in_the_crystal": []}}, "stable_charges_in_HSE06": [6, 5, 3, 2, 1, -1], "charge_transition_levels": [{"transition": "(+6/+5)", "above_valence_band_eV": {"HSE06": 0.36, "PBE0": 0.74, "r2SCAN": -0.37, "r2SCAN_in_the_large_cell": -0.36}, "below_conduction_band_in_HSE06_eV": 5.33}, {"transition": "(+5/+3)", "above_valence_band_eV": {"HSE06": 1.31, "PBE0": 1.69, "r2SCAN": 0.53, "r2SCAN_in_the_large_cell": 0.53}, "below_conduction_band_in_HSE06_eV": 4.38}, {"transition": "(+3/+2)", "above_valence_band_eV": {"HSE06": 1.5, "PBE0": 1.89, "r2SCAN": 0.61, "r2SCAN_in_the_large_cell": 0.65}, "below_conduction_band_in_HSE06_eV": 4.18}, {"transition": "(+2/+1)", "above_valence_band_eV": {"HSE06": 1.76, "PBE0": 2.14, "r2SCAN": 1.06, "r2SCAN_in_the_large_cell": 1.09}, "below_conduction_band_in_HSE06_eV": 3.92}, {"transition": "(+1/-1)", "above_valence_band_eV": {"HSE06": 2.74, "PBE0": 3.12, "r2SCAN": 1.95, "r2SCAN_in_the_large_cell": 1.94}, "below_conduction_band_in_HSE06_eV": 2.95}], "levels_of_metastable_charges_between": [{"transition": "(+5/+4)", "above_valence_band_eV": {"HSE06": 2.65}, "below_conduction_band_in_HSE06_eV": 3.04}, {"transition": "(+1/0)", "above_valence_band_eV": {"HSE06": 3.26, "r2SCAN": 2.36}, "below_conduction_band_in_HSE06_eV": 2.43}, {"transition": "(0/-1)", "above_valence_band_eV": {"HSE06": 2.22, "r2SCAN": 1.53}, "below_conduction_band_in_HSE06_eV": 3.46}], "parts_alone": {"S_O": {"stable_charges_in_HSE06": [8, 6, 4, 2, 0, -1], "charge_transition_levels": [{"transition": "(+8/+6)", "above_valence_band_eV": {"HSE06": 0.42, "PBE0": 0.8, "r2SCAN": -0.34, "r2SCAN_in_the_large_cell": -0.28}, "below_conduction_band_in_HSE06_eV": 5.27}, {"transition": "(+6/+4)", "above_valence_band_eV": {"HSE06": 1.02, "PBE0": 1.39, "r2SCAN": 0.22, "r2SCAN_in_the_large_cell": 0.23}, "below_conduction_band_in_HSE06_eV": 4.67}, {"transition": "(+4/+2)", "above_valence_band_eV": {"HSE06": 1.46, "PBE0": 1.84, "r2SCAN": 0.67, "r2SCAN_in_the_large_cell": 0.69}, "below_conduction_band_in_HSE06_eV": 4.22}, {"transition": "(+2/0)", "above_valence_band_eV": {"HSE06": 2.02, "PBE0": 2.41, "r2SCAN": 1.23, "r2SCAN_in_the_large_cell": 1.24}, "below_conduction_band_in_HSE06_eV": 3.66}, {"transition": "(0/-1)", "above_valence_band_eV": {"HSE06": 5.57, "PBE0": 5.98, "r2SCAN": 4.71}, "below_conduction_band_in_HSE06_eV": 0.12}], "levels_of_metastable_charges_between": [{"transition": "(+8/+7)", "above_valence_band_eV": {"HSE06": 1.33, "r2SCAN": 0.43}, "below_conduction_band_in_HSE06_eV": 4.35}, {"transition": "(+6/+5)", "above_valence_band_eV": {"HSE06": 1.72, "r2SCAN": 0.73}, "below_conduction_band_in_HSE06_eV": 3.97}, {"transition": "(+5/+4)", "above_valence_band_eV": {"HSE06": 0.32, "r2SCAN": -0.29}, "below_conduction_band_in_HSE06_eV": 5.37}, {"transition": "(+4/+3)", "above_valence_band_eV": {"HSE06": 2.04, "PBE0": 2.42, "r2SCAN": 1.09, "r2SCAN_in_the_large_cell": 1.15}, "below_conduction_band_in_HSE06_eV": 3.64}, {"transition": "(+3/+2)", "above_valence_band_eV": {"HSE06": 0.88, "PBE0": 1.25, "r2SCAN": 0.25, "r2SCAN_in_the_large_cell": 0.24}, "below_conduction_band_in_HSE06_eV": 4.8}, {"transition": "(+2/+1)", "above_valence_band_eV": {"HSE06": 2.51, "PBE0": 2.9, "r2SCAN": 1.58, "r2SCAN_in_the_large_cell": 1.61}, "below_conduction_band_in_HSE06_eV": 3.18}, {"transition": "(+1/0)", "above_valence_band_eV": {"HSE06": 1.54, "PBE0": 1.92, "r2SCAN": 0.88, "r2SCAN_in_the_large_cell": 0.87}, "below_conduction_band_in_HSE06_eV": 4.15}]}, "F_i": {"stable_charges_in_HSE06": [1, 0, -1], "charge_transition_levels": [{"transition": "(+1/0)", "above_valence_band_eV": {"HSE06": 0.52, "PBE0": 0.9, "r2SCAN": -0.06, "r2SCAN_in_the_large_cell": -0.06}, "below_conduction_band_in_HSE06_eV": 5.17}, {"transition": "(0/-1)", "above_valence_band_eV": {"HSE06": 1.28, "PBE0": 1.66, "r2SCAN": 0.61, "r2SCAN_in_the_large_cell": 0.62}, "below_conduction_band_in_HSE06_eV": 4.41}]}}, "states": [{"method": "HSE06", "charge": 6, "stable_for_fermi_levels_eV": [0.0, 0.36], "net_spin_μB": 1, "structure": "One F lies 0.96 Å from a 4-fold site of O, with 3 Hf at 2.08 to 2.55 Å and 5 O at 2.37 to 2.65 Å. One S lies between the sites, with 5 O at 1.59 to 1.73 Å and 4 Hf at 2.62 to 3.11 Å. Those two atoms are 3.38 Å apart. Of the host's other atoms, these have drawn together: Hf–O from 3.57 to 2.24 Å. Of the host's other atoms, these have drawn apart: Hf–O from 2.05 to 3.11 Å and O–Hf from 2.16 to 3.23 Å. Its largest moments, in μB, are 0.37 on S, 0.16 on O, 0.14 on O and 0.12 on O.", "energy_eV": {"HSE06": -1148.595}, "of_which_Kumagai_Oba_correction_eV": 3.788, "nearest_atoms": ["F -0.90 -0.78 1.20", "S 0.90 0.78 -1.20", "O -0.57 0.18 -1.26", "O 1.21 0.18 0.26", "O 0.53 2.24 -0.49", "O 0.87 1.59 -2.71", "O 1.50 -0.65 -1.98", "Hf -1.11 1.21 0.60", "Hf -0.98 -1.90 3.04", "O -3.06 0.15 0.87", "O -2.19 -2.90 1.40", "Hf -2.94 -1.66 -0.06", "O 0.70 -0.73 3.22", "Hf 2.98 0.78 -2.79", "O 0.61 -2.51 -0.44", "O 0.01 1.77 2.18", "O 3.40 2.22 -1.31", "O 0.16 -3.35 2.22"]}, {"method": "HSE06", "charge": 5, "stable_for_fermi_levels_eV": [0.36, 1.31], "net_spin_μB": 0, "structure": "One O lies between the sites, with 1 S at 1.55 Å, 3 Hf at 2.23 to 2.69 Å, 6 O at 2.32 to 2.79 Å and 1 F at 2.64 Å. One F lies 0.97 Å from a 4-fold site of O, with 3 Hf at 2.09 to 2.53 Å and 5 O at 2.37 to 2.64 Å. One S lies between the sites, with 3 O at 1.53 to 1.56 Å and 4 Hf at 2.55 to 3.14 Å. A 4-fold site of O is empty, 1.04 Å from the O, 2.32 Å from the F and 2.56 Å from the S. Of the host's other atoms, these have drawn together: Hf–O from 3.57 to 2.15 Å. Of the host's other atoms, these have drawn apart: Hf–O from 2.05 to 3.13 Å and O–Hf from 2.05 to 2.70 Å.", "energy_eV": {"HSE06": -1148.236}, "of_which_Kumagai_Oba_correction_eV": 2.817, "nearest_atoms": ["O 0.01 0.22 -0.70", "F -0.51 -0.79 1.68", "S 1.38 0.88 -0.42", "O 1.68 0.20 0.91", "O 0.96 2.29 0.09", "Hf -0.82 1.20 1.13", "Hf -0.60 -1.91 3.55", "O -2.99 -0.70 -1.30", "O 1.35 1.88 -2.51", "O 2.11 -0.99 -1.64", "O -2.67 0.14 1.41", "Hf -2.54 -1.68 0.44", "Hf -2.08 0.82 -2.29", "Hf 0.32 -1.93 -1.84", "O -1.46 2.22 -0.65", "O -1.80 -2.91 1.91", "Hf 3.15 0.76 -2.26", "O -0.48 -0.41 -3.15", "O 1.08 -0.74 3.74", "O -1.31 -2.88 -0.74", "O 3.76 2.23 -0.78", "O 1.00 -2.49 0.10", "O 0.35 1.75 2.68", "O 0.55 -3.37 2.74", "Hf 2.81 -1.63 0.37"]}, {"method": "HSE06", "charge": 4, "stable_for_fermi_levels_eV": null, "net_spin_μB": 1, "structure": "One S lies between the sites, with 2 O at 1.48 to 1.53 Å and 4 Hf at 2.50 to 3.13 Å. One O lies between the sites, with 1 S at 1.48 Å, 1 F at 2.21 Å, 3 Hf at 2.37 to 2.97 Å and 7 O at 2.42 to 3.02 Å. One F lies between the sites, with 4 Hf at 2.17 to 2.73 Å and 6 O at 2.21 to 2.70 Å. A 3-fold site of O is empty, 1.11 Å from the S, 1.85 Å from the O and 3.28 Å from the F. Its largest moments, in μB, are 0.41 on S, 0.16 on O and 0.11 on O.", "energy_eV": {"HSE06": -1145.587}, "of_which_Kumagai_Oba_correction_eV": 1.965}, {"method": "HSE06", "charge": 3, "stable_for_fermi_levels_eV": [1.31, 1.5], "net_spin_μB": 0, "structure": "One S lies between the sites, with 2 O at 1.59 to 1.62 Å and 4 Hf at 2.49 to 3.17 Å. One F lies 0.77 Å from a 3-fold site of O, with 3 Hf at 2.14 to 2.42 Å, 5 O at 2.45 to 2.70 Å and 1 S at 2.46 Å. Those two atoms are 2.46 Å apart.", "energy_eV": {"HSE06": -1145.624}, "of_which_Kumagai_Oba_correction_eV": 1.21, "nearest_atoms": ["S -0.26 -1.00 0.67", "F 0.26 1.00 -0.67", "O 0.47 -2.41 0.71", "O -1.29 -1.41 -0.52", "Hf -1.24 2.05 0.44", "Hf -0.73 -0.19 -2.36", "Hf 2.04 -0.58 -0.19", "O 0.50 1.17 -3.10", "O -2.19 0.87 -1.24", "O -2.40 -1.90 1.65", "O 0.48 3.10 0.74", "O 0.12 -1.41 3.24", "O 1.00 -1.28 -1.84", "O 2.88 0.87 -1.32", "O -0.42 1.24 2.22", "Hf -1.61 -0.31 2.98", "Hf -1.33 -3.55 0.52", "O 2.38 0.82 1.31"], "next_state_found": {"method": "HSE06", "higher_by_eV": {"HSE06": 0.15}, "net_spin_μB": 0, "structure": "One S lies between the sites, with 2 O at 1.52 to 1.57 Å and 4 Hf at 2.36 to 3.19 Å. One O lies between the sites, with 1 S at 1.52 Å, 2 Hf at 2.22 to 2.23 Å, 1 F at 2.23 Å and 5 O at 2.47 to 2.79 Å. One F lies 0.79 Å from a 3-fold site of O, with 3 Hf at 2.20 to 2.50 Å and 6 O at 2.23 to 2.74 Å. A 3-fold site of O is empty, 1.06 Å from the S, 1.62 Å from the O and 3.53 Å from the F. Of the host's other atoms, these have drawn together: Hf–O from 3.57 to 2.57 Å. Of the host's other atoms, these have drawn apart: Hf–O from 2.04 to 2.70 Å."}}, {"method": "HSE06", "charge": 2, "stable_for_fermi_levels_eV": [1.5, 1.76], "net_spin_μB": 1, "structure": "One S lies between the sites, with 1 O at 1.65 Å and 4 Hf at 2.44 to 3.09 Å. One F lies 0.72 Å from a 3-fold site of O, with 3 Hf at 2.17 to 2.34 Å, 5 O at 2.43 to 2.67 Å and 1 S at 2.50 Å. Those two atoms are 2.50 Å apart. Its largest moments, in μB, are 0.53 on S and 0.25 on O.", "energy_eV": {"HSE06": -1144.122}, "of_which_Kumagai_Oba_correction_eV": 0.626, "nearest_atoms": ["S -0.15 -0.82 0.93", "F 0.15 0.82 -0.93", "O 0.25 -2.33 0.42", "Hf -1.39 1.90 0.16", "O -0.55 1.10 1.96", "O -0.13 -1.62 3.07", "Hf -0.91 -0.40 -2.59", "Hf 1.86 -0.70 -0.44", "O 0.32 1.02 -3.35", "O -2.33 0.71 -1.48", "Hf -1.87 -0.43 2.76", "O 0.34 2.95 0.46", "O 0.81 -1.44 -2.08", "O 2.73 0.74 -1.60", "O -2.53 -1.95 1.35", "O 2.31 0.73 1.03", "Hf 1.17 -3.09 2.34"]}, {"method": "HSE06", "charge": 1, "stable_for_fermi_levels_eV": [1.76, 2.74], "net_spin_μB": 0, "structure": "One F lies 0.98 Å from a 3-fold site of O, with 3 Hf at 2.16 to 2.44 Å, 5 O at 2.37 to 2.74 Å and 1 S at 2.58 Å. One S lies between the sites, with 1 O at 1.70 Å and 4 Hf at 2.39 to 3.09 Å. Those two atoms are 2.58 Å apart.", "energy_eV": {"HSE06": -1142.359}, "of_which_Kumagai_Oba_correction_eV": 0.224, "nearest_atoms": ["F 0.24 -0.91 -0.89", "S -0.24 0.91 0.89", "O 0.25 2.49 0.51", "Hf -1.36 -1.74 0.30", "O -0.58 -1.04 2.12", "O 0.34 -0.85 -3.25", "Hf 1.84 0.83 -0.27", "Hf -0.89 0.53 -2.43", "O 0.33 -2.88 0.64", "Hf -1.74 0.59 2.90", "O 2.76 -0.59 -1.45", "O -2.31 -0.58 -1.35", "O -2.51 2.10 1.49", "O -0.14 1.85 3.35", "O 0.83 1.55 -1.96", "Hf 1.97 -2.06 -2.82", "O 0.80 -3.54 -2.06", "O 2.31 -0.61 1.18", "O -1.99 2.13 -1.16"], "next_state_found": {"method": "HSE06", "higher_by_eV": {"HSE06": 0.04}, "net_spin_μB": 0, "structure": "One F lies between the sites, with 4 Hf at 2.23 to 2.87 Å, 6 O at 2.45 to 2.75 Å and 1 S at 2.58 Å. One S lies between the sites, with 1 O at 1.72 Å and 4 Hf at 2.47 to 2.81 Å. A 3-fold site of O is empty, 1.06 Å from the F and 1.57 Å from the S. Those two atoms are 2.58 Å apart."}}, {"method": "HSE06", "charge": 0, "stable_for_fermi_levels_eV": null, "net_spin_μB": 1, "structure": "One F lies between the sites, with 3 Hf at 2.24 to 2.51 Å, 7 O at 2.39 to 2.86 Å and 1 S at 2.54 Å. One S lies between the sites, with 4 O at 2.24 to 2.80 Å, 4 Hf at 2.45 to 2.64 Å and 1 F at 2.54 Å. A 3-fold site of O is empty, 1.31 Å from the F and 1.33 Å from the S. Those two atoms are 2.54 Å apart. Its largest moments, in μB, are 0.51 on S, 0.26 on O and 0.11 on O.", "energy_eV": {"HSE06": -1139.1}, "of_which_Kumagai_Oba_correction_eV": 0}, {"method": "HSE06", "charge": -1, "stable_for_fermi_levels_eV": [2.74, 5.69], "net_spin_μB": 0, "structure": "One F lies between the sites, with 3 Hf at 2.13 to 2.55 Å, 5 O at 2.26 to 2.58 Å and 1 S at 2.61 Å. One S lies between the sites, with 4 Hf at 2.41 to 2.73 Å, 1 F at 2.61 Å and 7 O at 2.61 to 2.94 Å. A 3-fold site of O is empty, 1.63 Å from the F and 1.05 Å from the S. Those two atoms are 2.61 Å apart.", "energy_eV": {"HSE06": -1136.876}, "of_which_Kumagai_Oba_correction_eV": -0.05, "nearest_atoms": ["F 0.12 1.07 -0.90", "S -0.25 -0.82 0.85", "Hf -0.58 -0.87 -1.83", "Hf -1.10 1.44 0.81", "O 0.76 0.27 -2.92", "Hf 2.05 -1.43 0.37", "O 0.66 2.42 1.13", "O 1.13 -1.96 -1.48", "O -2.24 0.22 -0.89", "O 1.16 3.27 -1.61", "Hf 2.19 1.63 -2.30", "O -1.78 2.81 -0.65", "O 0.93 -3.15 0.95", "O -0.47 0.90 2.91", "Hf -1.44 -0.87 3.30", "O -1.75 -2.53 -0.70", "O -2.21 -2.41 1.98", "O -2.71 0.21 1.76", "O 2.92 0.17 -0.87", "O 2.53 0.13 1.75"], "next_state_found": {"method": "HSE06", "higher_by_eV": {"HSE06": 0.12}, "net_spin_μB": 0, "structure": "One F lies between the sites, with 4 Hf at 2.23 to 2.77 Å, 7 O at 2.37 to 2.85 Å and 1 S at 2.56 Å. One S lies between the sites, with 4 Hf at 2.39 to 2.58 Å, 7 O at 2.54 to 2.94 Å and 1 F at 2.56 Å. A 3-fold site of O is empty, 1.47 Å from the F and 1.19 Å from the S. Those two atoms are 2.56 Å apart."}}, {"method": "HSE06", "charge": -2, "stable_for_fermi_levels_eV": null, "net_spin_μB": 1, "structure": "One F lies between the sites, with 3 Hf at 2.12 to 2.59 Å, 5 O at 2.26 to 2.54 Å and 1 S at 2.63 Å. One S lies between the sites, with 4 Hf at 2.41 to 2.74 Å, 7 O at 2.60 to 2.95 Å and 1 F at 2.63 Å. A 3-fold site of O is empty, 1.67 Å from the F and 1.03 Å from the S. Those two atoms are 2.63 Å apart. Its largest moments, in μB, are 0.35 on Hf.", "energy_eV": {"HSE06": -1131.175}, "of_which_Kumagai_Oba_correction_eV": 0.052}, {"method": "HSE06", "charge": -3, "stable_for_fermi_levels_eV": null, "net_spin_μB": 0, "structure": "One F lies between the sites, with 3 Hf at 2.12 to 2.59 Å, 5 O at 2.26 to 2.52 Å and 1 S at 2.64 Å. One S lies between the sites, with 4 Hf at 2.41 to 2.77 Å, 7 O at 2.57 to 2.94 Å and 1 F at 2.64 Å. A 3-fold site of O is empty, 1.71 Å from the F and 1.00 Å from the S. Those two atoms are 2.64 Å apart.", "energy_eV": {"HSE06": -1125.278}, "of_which_Kumagai_Oba_correction_eV": 0.287}, {"method": "HSE06", "charge": -4, "stable_for_fermi_levels_eV": null, "net_spin_μB": 1, "structure": "One S lies 0.76 Å from a 3-fold site of O, with 3 Hf at 2.41 to 2.55 Å, 8 O at 2.67 to 2.93 Å and 1 F at 2.86 Å. One F lies between the sites, with 3 Hf at 2.12 to 2.71 Å and 5 O at 2.31 to 2.58 Å. Those two atoms are 2.86 Å apart. Its largest moments, in μB, are 0.30 on Hf and 0.21 on Hf.", "energy_eV": {"HSE06": -1118.889}, "of_which_Kumagai_Oba_correction_eV": 0.747}, {"method": "HSE06", "charge": -5, "stable_for_fermi_levels_eV": null, "net_spin_μB": 0, "structure": "One S lies 0.75 Å from a 3-fold site of O, with 3 Hf at 2.43 to 2.55 Å, 8 O at 2.64 to 2.95 Å and 1 F at 2.86 Å. One F lies between the sites, with 2 Hf at 2.10 to 2.25 Å and 5 O at 2.31 to 2.58 Å. Those two atoms are 2.86 Å apart.", "energy_eV": {"HSE06": -1112.755}, "of_which_Kumagai_Oba_correction_eV": 1.32}], "search": {"charges_tried": [-5, -4, -3, -2, -1, 0, 1, 2, 3, 4, 5, 6, 7], "r2SCAN_relaxations_in_the_small_cell": 859, "r2SCAN_relaxations_in_the_main_cell": 97, "HSE06_relaxations": 48}, "host_crystal": {"lattice": "relaxed in r²SCAN", "primitive_cell_Å": ["5.1140 0.0000 -0.0063", "0.0000 5.1815 0.0000", "-0.8642 0.0000 5.2243"], "atoms_Å": ["Hf 0.8923 0.2168 1.5230", "Hf 3.3574 4.9648 3.6950", "Hf 3.7896 2.8075 1.0828", "Hf 0.4602 2.3740 4.1351", "O -0.1845 3.8465 2.7241", "O 4.4343 1.3350 2.4938", "O 4.0022 1.2557 5.1060", "O 0.2476 3.9258 0.1120", "O 1.6318 0.8613 3.4243", "O 2.6180 4.3202 1.7937", "O 2.1859 3.4521 4.4058", "O 2.0639 1.7294 0.8121"], "static_permittivity_in_r2SCAN_xx_yy_zz": [19.8, 18.3, 15.0], "supercells": {"small": {"atoms": 96, "nearest_image_Å": 10.6}, "main": {"atoms": 144, "nearest_image_Å": 12.4, "matrix": [[-1, 2, -1], [1, 2, 1], [2, -1, -1]], "k_point": [0.23, -0.23, -0.208]}, "large": {"atoms": 288, "nearest_image_Å": 15.9}}}, "notes_on_the_results": {"notes_with_values_in_HSE06_unless_they_name_another_method": ["S_O–F_i(+6) is metastable: in r²SCAN the same atoms are 0.16 eV lower as another defect, which isn't counted and wasn't itself searched. There: One F lies on a 4-fold site of O, with 4 Hf at 2.14 to 2.52 Å and 3 O at 2.52 to 2.72 Å. One S lies between the sites, with 4 O at 1.55 to 1.69 Å and 4 Hf at 2.65 to 3.02 Å. Those two atoms are 3.72 Å apart. Of the host's other atoms, these have drawn apart: O–Hf from 2.16 to 3.15 Å. Its largest moments, in μB, are 0.35 on S, 0.24 on O and 0.20 on O.", "S_O–F_i(+6) has a charge correction of 3.8 eV, so its energy is less sure.", "S_O–F_i(+6) fits a point charge poorly, so its correction may be off by 0.2 eV, by a rough estimate.", "S_O–F_i(+5) is metastable: in r²SCAN the same atoms are 1.61 eV lower as another defect, which isn't counted and wasn't itself searched. There: One F lies 0.32 Å from a 3-fold site of O, with 3 Hf at 2.18 to 2.27 Å and 6 O at 2.51 to 2.65 Å. One S lies between the sites, with 3 O at 1.54 to 1.55 Å and 4 Hf at 2.73 to 3.01 Å. Those two atoms are 2.93 Å apart.", "S_O–F_i(+5) has more of the host's atoms off their sites than at -1, so its further carriers may be held by the rearranged host as much as by the defect.", "S_O–F_i(+5) has a charge correction of 2.8 eV, so its energy is less sure.", "S_O–F_i(+5) fits a point charge poorly, so its correction may be off by 0.2 eV, by a rough estimate.", "S_O–F_i(+3) is metastable: in r²SCAN the same atoms are 1.62 eV lower as another defect, which isn't counted and wasn't itself searched. There: One S lies between the sites, with 2 O at 1.61 to 1.68 Å and 4 Hf at 2.45 to 3.11 Å. One F lies 0.30 Å from a 3-fold site of O, with 3 Hf at 2.16 to 2.34 Å, 1 S at 2.43 Å and 5 O at 2.51 to 2.78 Å. Those two atoms are 2.43 Å apart.", "S_O–F_i(+3) is metastable: in HSE06 the same atoms are 1.39 eV lower as another defect, which isn't counted and wasn't itself searched. There: One S lies between the sites, with 2 O at 1.62 to 1.64 Å and 5 Hf at 2.52 to 3.23 Å. One F lies 0.35 Å from a 3-fold site of O, with 3 Hf at 2.21 to 2.26 Å, 1 S at 2.39 Å and 5 O at 2.49 to 2.79 Å. Those two atoms are 2.39 Å apart.", "In r²SCAN, at some Fermi levels, the atoms of S_O–F_i are lower as another defect of charge +3, which isn't counted. There: One S lies between the sites, with 2 O at 1.61 to 1.68 Å and 4 Hf at 2.45 to 3.11 Å. One F lies 0.30 Å from a 3-fold site of O, with 3 Hf at 2.16 to 2.34 Å, 1 S at 2.43 Å and 5 O at 2.51 to 2.78 Å. Those two atoms are 2.43 Å apart.", "S_O–F_i(+3) has a state in which atoms of the host have joined or left their sites, which isn't counted, whether the host or a guest holds the further holes. It would lie under the less positive charges for a Fermi level below 2.00 eV. The state that is given lies 0.73 eV above it.", "S_O–F_i(+7) has a state in which atoms of the host have joined or left their sites, which isn't counted, whether the host or a guest holds the further holes. It would lie under the less positive charges for a Fermi level below 1.01 eV.", "S_O(+8) moves, in r²SCAN, by -0.21 eV in the large cell, so its energy isn't converged with the size.", "S_O(+8) has a charge correction of 6.5 eV, so its energy is less sure.", "S_O(+8) fits a point charge poorly, so its correction may be off by 0.3 eV, by a rough estimate.", "S_O(+6) has more of the host's atoms off their sites than at 0, so its further carriers may be held by the rearranged host as much as by the defect.", "S_O(+6) has a charge correction of 3.7 eV, so its energy is less sure.", "S_O(+6) fits a point charge poorly, so its correction may be off by 0.2 eV, by a rough estimate.", "S_O(+6) has a state in which atoms of the host have joined or left their sites, which isn't counted, whether the host or a guest holds the further holes. It would lie under the less positive charges for a Fermi level below 1.60 eV. The state that is given lies 1.44 eV above it.", "F_i(+1) is metastable: in r²SCAN the same atoms are 1.47 eV lower as another defect, which isn't counted and wasn't itself searched. There: One F lies on a 3-fold site of O, with 3 Hf at 2.15 to 2.26 Å and 5 O at 2.34 to 2.71 Å. One O lies 0.82 Å from a 3-fold site of O, with 1 O at 1.47 Å and 3 Hf at 2.15 to 2.41 Å. Those two atoms are 2.34 Å apart.", "F_i(+1) is metastable: in HSE06 the same atoms are 0.35 eV lower as another defect, which isn't counted and wasn't itself searched. There: One O lies between the sites, with 3 O at 2.05 to 2.28 Å, 3 Hf at 2.27 to 2.74 Å and 1 F at 2.35 Å. One F lies on a 3-fold site of O, with 3 Hf at 2.17 to 2.25 Å and 5 O at 2.35 to 2.66 Å. Those two atoms are 2.35 Å apart. Its largest moments, in μB, are 1.19 on O, 0.42 on O, 0.28 on O and 0.12 on O.", "F_i(0) has more of the host's atoms off their sites than at -1, so its further carriers may be held by the rearranged host as much as by the defect.", "In r²SCAN, at some Fermi levels, the atoms of F_i are lower as another defect of charge +2, which isn't counted. There: One O lies between the sites, with 1 O at 1.40 Å and 3 Hf at 2.16 to 2.76 Å. One F lies on a 3-fold site of O, with 3 Hf at 2.16 to 2.29 Å and 6 O at 2.48 to 2.76 Å. Those two atoms are 4.08 Å apart. Its largest moments, in μB, are 0.46 on O, 0.24 on O, 0.13 on O and 0.12 on O.", "In HSE06 the host traps a hole by itself, 0.10 eV from the band's edge, so a further one that a defect holds no more than 0.05 eV deeper isn't counted."]}, "run_times": ["search of many r²SCAN relaxations, four at a time, in the small cell, 16 runs (96 to 97 atoms): 2,407 to 6,630 s each on 16 vCPUs (AMD EPYC).", "r²SCAN relaxation, in the main cell, 98 runs: 79 to 639 s each on 8 vCPUs (AMD EPYC, Intel Xeon).", "HSE06 band edges, in the primitive cell (12 atoms): 17 s on 32 vCPUs (AMD EPYC).", "r²SCAN band edges, in the primitive cell, 2 runs (12 atoms): 8 to 42 s each on 32 vCPUs (AMD EPYC).", "HSE06 relaxation, in the main cell, 49 runs: 7 to 26 s each on one H100.", "r²SCAN relaxation, in the large cell: 94 s on 32 vCPUs (AMD EPYC).", "r²SCAN relaxation, in the large cell, 7 runs: 8 to 15 s each on one H100.", "PBE0 relaxation, in the main cell, 8 runs: 6 to 15 s each on one H100.", "PBE0 band edges, in the primitive cell (12 atoms): 15 s on 32 vCPUs (AMD EPYC)."]}